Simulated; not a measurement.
{"formula": "Sr2Ag7Al12", "space_group": "P-6", "property": "orbital make-up of the electronic states", "method": {"name": "r²SCAN, with Löwdin's projections of the states", "program": "our DFT code", "known_error": "In our tests on 61 crystals, our DFT code and VASP agreed within 0.05 eV on a centre and 1 point on a share nine times in ten, but another choice of orbitals often changes a share by 10 to 60% of itself, and typically moves a centre by 0.1 eV, or by 0.3 for an early metal's d and 0.7 for a metal's p."}, "notes": ["Our DFT code projects the states on free atoms' orbitals, made orthogonal by Löwdin's method, and our own script averages over energy, so counts and shares are approximate.", "A shell's centre is the mean energy of the middle 80% of its filled states, over all its element's atoms, and its marks are the means around their 10% and 90% points. Its count includes its share of the bonds, so a formally empty shell has one too.", "Energies are from the Fermi level, and states are counted down to −12 eV, or −17 for Al 3p. A shell may have gaps between its marks, so its centre is a mean and needn't be a level. Weight in a distant band can pull a mark far out, and the centre too.", "Densities of states are of both spins, and are converged to about 5%, except beside narrow peaks and in dips. Those at the Fermi level are averaged over about 0.1 eV, so beside a steep edge they take in its tail.", "The rest of the states lies in shells that aren't named, such as most elements' outer s, or in no orbital, as between the atoms. Most metals' empty p shells aren't projected on, so their neighbours' counts and shares take in part of that weight.", "The empty d shell of Sr is projected on for the shares, and not for the counts.", "The d shell of Sr is wide enough to take in part of the neighbours' states, so its weight at the Fermi level can be too high."], "structure": {"cell": {"a": 10.387, "c": 4.267}, "sites": [["Sr", "1a", 0, 0, 0], ["Sr", "1d", "1/3", "2/3", 0.5], ["Ag", "1e", "2/3", "1/3", 0], ["Ag", "3j", 0.0411, 0.4561, 0], ["Ag", "3k", 0.251, 0.2349, 0.5], ["Al", "3j", 0.131, 0.7487, 0], ["Al", "3j", 0.3754, 0.1955, 0], ["Al", "3k", 0.0244, 0.2826, 0.5], ["Al", "3k", 0.55, 0.4186, 0.5]], "relaxed_in": "r²SCAN", "starting_structure": "a calculated one from the Alexandria database"}, "values": {"filled_shells": {"Ag 4d": {"electrons_per_atom": 9.7, "centre_eV": -6.14, "lower_mark_eV": -7.0, "upper_mark_eV": -5.0}, "Al 3p": {"electrons_per_atom": 2.4, "centre_eV": -3.56, "lower_mark_eV": -7.7, "upper_mark_eV": -0.7}}, "states_at_the_fermi_level_per_eV_per_atom": 0.34, "mean_states_per_eV_per_atom_in_ranges_from_the_fermi_level": {"−1.5 to 0 eV": 0.33, "−0.3 to 0 eV": 0.34, "0 to 0.3 eV": 0.3, "0 to 1.5 eV": 0.33}, "shares_at_the_fermi_level_percent": {"Al 3p": 56, "Sr 4d": 11, "Ag 4d": 7, "the rest": 26}, "states_at_the_fermi_level_per_eV_per_atom_of_its_element": {"Sr 4d": 0.39, "Ag 4d": 0.071, "Al 3p": 0.33}}, "ground_state": {"method": "r²SCAN", "program": "our DFT code", "energy_above_hull_meV_per_atom": 57, "magnetic_order": "none"}, "notes_on_the_results": {"notes": ["Within 1.5 eV of the Fermi level the density of states, per eV and atom and averaged over about 0.1 eV, is highest (0.42) at −1.25 eV. Within 1.5 eV of the Fermi level it is lowest (0.23) at −0.80 eV."]}, "run_times": {"this_property": ["Our DFT code, r²SCAN single point with density of states, 2 runs (21 atoms, 128 k-points, 960-point k-mesh for the density of states): 98 s to 1.8 min each on 16 vCPUs (Intel Xeon).", "Of these, the runs added for the analysis of the shells (methods run: r²SCAN) used 26 vCPU-minutes.", "Of these, the runs added for the analysis of the Fermi level (methods run: r²SCAN) used 29 vCPU-minutes.", "A calculation may also rest on runs that weren't added for it."]}}